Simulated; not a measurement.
{"formula": "Cr2Mn2Fe2GeSi", "space_group": "P-4m2", "property": "magnetocrystalline anisotropy and orbital moments", "method": {"name": "r²SCAN with spin–orbit coupling, in the projected form, by second variation, summed by tetrahedra, without the spins' canting", "program": "dft", "known_error": "On 20 ferromagnetic metals in our tests, given their measured structures and orders, it had the measured easy direction for 16 and the anisotropy constant within a factor of two for 10, but another order can reverse its sign. r²SCAN has no unique form for spins that can tilt. On 60 random magnets with small cells, in the DFT code but with smearing, older PAW data and coarser k-meshes, the spin–orbit part in its multicollinear form, which we trust less, differed from the projected form's by a median of 21%, and had the other sign for 6."}, "notes": ["These values belong to the calculated collinear order, which may well not be the real one, and another order would have others.", "The anisotropy field is 2K/M, the magnetic hardness is √(K/μ₀M²), and the bound on the energy product is for a coercivity as large as that field.", "The anisotropy is for 0 K, and includes the dipolar energy. We haven't tested the orbital moments against measurements.", "The remaining notes are on the crystal's structure and ground state.", "r²SCAN puts the magnetic metals Cr, Fe and Co too low in energy beside many of their compounds, so one that has been made can seem unstable, most of all where that element is among its competing phases.", "r²SCAN can give a metal moments that are too large, or that the real one lacks, and can choose the wrong order."], "caution": "The crystal's structure or ground state is in some doubt; see the notes after the results.", "values": {"anisotropy_constant_MJ_per_m3": 0.5, "anisotropy_energy_meV_per_magnetic_atom": 0.054, "easy_axis": "c", "direction_is_clear_of_the_k_point_error": true, "anisotropy_field_T": 2.1, "magnetic_hardness_parameter": 1.31, "bound_on_the_energy_product_kJ_per_m3": 73, "spin_magnetisation_T": 0.6, "orbital_moments_μB": {"spins along c": {"Cr1": -0.009, "Cr2": -0.01, "Mn": 0.019, "Fe": 0.056, "Ge": -0.002}, "spins along a": {"Cr1": -0.015, "Cr2": -0.016, "Mn": 0.014, "Fe": 0.052, "Ge": 0.001}}}, "structure": {"cell": {"a": 3.733, "c": 7.456}, "sites": [["Cr", "1a", 0, 0, 0], ["Cr", "1c", 0.5, 0.5, 0.5], ["Mn", "2g", 0, 0.5, 0.2562], ["Fe", "2g", 0, 0.5, 0.7408], ["Ge", "1b", 0.5, 0.5, 0], ["Si", "1d", 0, 0, 0.5]], "relaxed_in": "r²SCAN", "starting_structure": "a calculated one from the Open Quantum Materials Database"}, "ground_state": {"method": "r²SCAN", "program": "dft", "energy_above_hull_meV_per_atom": 112, "magnetic_order": "ferrimagnetic"}, "notes_on_the_results": {"notes": ["In the calculated order, spins are opposed in all of the Cr2–Fe pairs at 2.59 Å and in all of the Cr2–Mn pairs at 2.61 Å. An element's sites are numbered as they come in the structure. The real crystal's pattern can be another.", "Spin–orbit coupling is added to the collinear state by second variation. In r²SCAN the spin moments within atomic spheres are Cr1 −3.02, Cr2 −2.89, Mn 3.33, Fe 2.60 μB. The magnetic atoms are taken to be those of Cr1, Cr2, Mn and Fe.", "The easy axis is c. Spins at right angles to it, along a, cost 0.054 meV per magnetic atom more, so K = 0.50 MJ/m³, to within about 0.04 from the k-points and how they are summed.", "In meV per magnetic atom, the energy along a less that along c is made of +0.127 from spin–orbit coupling in second variation with smearing, +0.002 from removing the smearing and −0.075 from the dipolar fields between the atoms (without a sample's shape). Half the change in each element's spin–orbit energy is Cr +0.026, Mn +0.009, Fe +0.107, Ge −0.016, Si −0.002. That splits what two elements cause together equally between them, and would add up to the first part if second order were exact.", "Orbital moments are means over a site's atoms, projected on orthogonalised (Löwdin) atomic orbitals, in second variation, and positive where parallel to the atom's spin.", "The dipolar part is summed over the spin density of the run without spin–orbit coupling. It leaves out each atom's field on itself, taking an atom to be all the points that lie nearest to it. With touching spheres as the atoms, it would be −0.072 meV per magnetic atom, in place of −0.075.", "In its projected form, r²SCAN sees the spin density only along the direction that is being tested, so a tilt of the spins away from that direction has no exchange field. Symmetry lets the spins cant when they lie along some of these directions. The projected form leaves out the energy of that canting, which can exceed the whole anisotropy, and reverse its sign.", "The finest k-mesh has 3,456 points. The directions' energies are summed on it by tetrahedra, which have no smearing but converge more slowly with the k-mesh. The density, the spin and orbital moments and the elements' shares have a Gaussian smearing of 0.1 eV. The PAW data and the cutoff, of 561 eV, are the defaults of the DFT code.", "The remaining notes are on the crystal's structure and ground state.", "The crystal's relaxation moved far from the starting structure."]}, "run_times": {"this_property": ["r²SCAN single point (8 atoms, 432 k-points, spin-polarised): 1.7 min on 4 vCPUs (Intel Xeon).", "NumPy and SciPy, dipolar sum over the spin density: 10 s on 4 vCPUs (Intel Xeon).", "r²SCAN single point with force-theorem magnetic anisotropy, continued from the converged state (8 atoms, 432 k-points, 3,456-point k-mesh for the non-self-consistent bands, spin-polarised): 22 min on 4 vCPUs (Intel Xeon).", "Together these used 94 vCPU-minutes."]}}